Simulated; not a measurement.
{"formula": "MnO", "space_group": "R-3m", "property": "the optical frequencies, with the atoms that move in each", "method": {"name": "lattice dynamics at Γ, starting from the crystal as relaxed in LDA", "program": "our DFT code", "run_in": "LDA", "as_run": ["Our DFT code calculated the vibrations at Γ by perturbation theory in LDA, for the relaxed crystal, in its magnetic order."], "in_general": "The harmonic frequencies at the zone centre of the primitive cell are calculated in the ground state's own method and magnetic order, for a metal or an insulator. They leave out the longitudinal shift, anharmonicity and the rest of the zone, so they can't show that a crystal is stable. Against 15 or more crystals' measurements, r²SCAN's and HSE06's highest frequency was typically 2 or 3% off, more if soft. Our DFT code gives the force constants, or VASP the forces on displaced atoms, from which our own scripts take them. The scripts impose the crystal's symmetry and the acoustic sum rule, and find the modes.", "caveats": ["An imaginary frequency means that in LDA the crystal would distort along that vibration."]}, "notes": ["Our DFT code calculated the vibrations at Γ by perturbation theory in LDA, for the relaxed crystal, in its magnetic order."], "caution": "Some of these results are doubtful; see the notes after them.", "structure": {"cell": {"a": 3.109, "c": 7.094}, "sites": [["Mn", "3a", 0, 0, 0], ["O", "3b", 0, 0, 0.5]], "relaxed_in": "LDA", "starting_structure": "a measured one from the Crystallography Open Database"}, "values": {"lowest_optical_vibration_at_Γ_in_cm⁻¹": -174, "highest_vibration_at_Γ_without_the_longitudinal_shift_in_cm⁻¹": 300}, "notes_on_the_results": {"notes": ["Optical vibrations at Γ in cm⁻¹, each with the element that has the largest share of its kinetic energy: 174i (×2, 77% O), 300 (77% O). In a polar crystal these are the transverse frequencies.", "An imaginary frequency means that in LDA the crystal would distort along that vibration. Moving the atoms along the vibration at 174i cm⁻¹ would lower the space group to Cm or C2, or further, depending on how its components are combined.", "With an imaginary vibration, no element's frequency in step with its copies is given, nor the root mean square of all."]}, "run_times": {"this_calculation": ["Our DFT code, LDA DFPT Γ-point phonons with their ground state (4 atoms, 1,323 k-points, spin-polarised): 70 s on 16 vCPUs (Intel Xeon)."]}}